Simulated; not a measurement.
{"formula": "Sr2ScGaO5", "space_group": "Ima2", "property": "elastic stiffness", "method": {"name": "r²SCAN, from the stresses under strains of about 1% with the atoms relaxed, at 0 K", "program": "dft", "known_error": "In our tests of r²SCAN on semiconductors and insulators without moments, the bulk modulus was typically 6% from the measured one (167 crystals), and the shear modulus 4%, mostly too high (57)."}, "notes": ["The constants are the independent ones, in Voigt's notation, with x along a and y in the plane of a and b.", "The first three moduli are a polycrystal's, as Hill's means of Reuss's and Voigt's bounds, and they give the sound speeds and the Debye temperature. The hydrostatic bulk modulus is a single crystal's, in the limit of zero pressure. The minimum conductivity is Cahill's estimate of what vibrations alone would carry in the same solid fully disordered, at high temperature, and isn't the crystal's.", "An elastically stable crystal can still have unstable vibrations.", "The remaining notes are on the crystal's structure and ground state.", "The gap in r²SCAN is typically 20 to 30% too narrow, by our tests."], "values": {"bulk_modulus_GPa": 123, "shear_modulus_GPa": 63.4, "young_modulus_GPa": 162, "poisson_ratio": 0.28, "elastically_stable": true, "elastic_constants_GPa": {"C11": 191, "C12": 85.8, "C13": 67.5, "C22": 226, "C23": 80.9, "C33": 223, "C44": 67.6, "C55": 51.5, "C66": 65.2}, "density_g_per_cm3": 4.82, "hydrostatic_bulk_modulus_GPa": 122, "bulk_modulus_bounds_GPa": [122, 123], "shear_modulus_bounds_GPa": [62.8, 63.9], "universal_anisotropy_index": 0.09, "bulk_over_shear_modulus": 1.93, "young_moduli_along_x_y_z_GPa": [151, 174, 185], "linear_compressibilities_along_x_y_z_per_TPa": [3.3, 2.21, 2.68], "longitudinal_sound_speed_km_per_s": 6.56, "transverse_sound_speed_km_per_s": 3.63, "mean_sound_speed_km_per_s": 4.04, "debye_temperature_K": 497, "minimum_lattice_thermal_conductivity_W_per_m_K": 1.3}, "structure": {"cell": {"a": 15.112, "b": 5.925, "c": 5.697}, "sites": [["Sr", "8c", 0.1116, 0.0205, 0], ["Sc", "4a", 0, 0, 0.4937], ["Ga", "4b", 0.25, 0.5722, 0.0238], ["O", "4b", 0.25, 0.6592, 0.3447], ["O", "8c", 0.012, 0.7465, 0.2459], ["O", "8c", 0.1441, 0.0663, 0.4721]], "relaxed_in": "r²SCAN", "starting_structure": "a calculated one from the Materials Project"}, "ground_state": {"method": "r²SCAN", "program": "dft", "energy_above_hull_meV_per_atom": 0, "magnetic_order": "none"}, "run_times": {"this_property": ["r²SCAN relaxation in a fixed cell for the elastic constants, 7 runs (18 atoms, 75 k-points): from 23 s (1 step) to 2.1 min (5 steps) on 4 vCPUs, summing to 8.2 min."]}}